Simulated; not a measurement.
{"formula": "Cd2GeI6", "space_group": "R-3m", "property": "Bader charges", "method": {"name": "r²SCAN+rVV10, with Bader's analysis of the density", "program": "our DFT code", "known_error": "In our tests on over 100 crystals, our DFT code's and VASP's mean charges of an element differed by 0.01 e in the median, and by about 0.3 e at most, in perchlorates, where our DFT code's match a calculation with all the electrons."}, "notes": ["Sites are numbered by element in the order of the structure's list, and are given only where an element's atoms differ by 0.05 e or more.", "A Bader charge is not an oxidation state: in a salt it's usually smaller, and in an alloy it also counts how the atoms share the space.", "Our own script averages the atoms' charges, and gives any maximum of the density on a bond between two like atoms of a non-metal or metalloid to those atoms.", "The values leave out spin–orbit coupling.", "The remaining notes are on the crystal's structure and ground state.", "The gap of a halide in r²SCAN+rVV10 is typically 25 to 35% too narrow, by our tests."], "structure": {"cell": {"a": 4.238, "c": 62.205}, "sites": [["Cd", "6c", 0, 0, 0.4445], ["Ge", "3a", 0, 0, 0], ["I", "6c", 0, 0, 0.0834], ["I", "6c", 0, 0, 0.1945], ["I", "6c", 0, 0, 0.3053]], "relaxed_in": "r²SCAN+rVV10", "starting_structure": "a calculated one, made by putting other elements into a structure from the Materials Project or the Crystallography Open Database and relaxing it with the learned potential PET-OMat"}, "values": {"mean_charges_e": {"Cd": 0.9, "Ge": 0.75, "I": -0.42}, "charges_of_unlike_sites_e": {"I1": -0.45, "I2": -0.45, "I3": -0.38}, "mean_basin_volumes_Å3": {"Cd": 18.5, "Ge": 19.3, "I": 44.2}}, "ground_state": {"method": "r²SCAN+rVV10", "program": "our DFT code", "energy_above_hull_meV_per_atom": 0, "magnetic_order": "none"}, "run_times": {"this_property": ["Our DFT code, r²SCAN+rVV10 single point with Bader charges (9 atoms, 169 k-points): 42 s on 4 vCPUs (Intel Xeon)."]}}